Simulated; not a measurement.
{"formula": "AlPO4", "space_group": "P2_1", "property": "elastic stiffness", "method": {"name": "r²SCAN, from the stresses under strains of about 1% with the atoms relaxed, at 0 K", "program": "dft", "known_error": "In our tests of r²SCAN on semiconductors and insulators without moments, the bulk modulus was typically 6% from the measured one (167 crystals), and the shear modulus 4%, mostly too high (57)."}, "notes": ["The constants are the independent ones, in Voigt's notation, with x along a and y in the plane of a and b.", "The first three moduli are a polycrystal's, as Hill's means of Reuss's and Voigt's bounds, and they give the sound speeds and the Debye temperature. The hydrostatic bulk modulus is a single crystal's, in the limit of zero pressure. The minimum conductivity is Cahill's estimate of what vibrations alone would carry in the same solid fully disordered, at high temperature, and isn't the crystal's.", "An elastically stable crystal can still have unstable vibrations.", "The remaining notes are on the crystal's structure and ground state.", "A real form can lie above another if it is made at high pressure or temperature. DFT can also misrank two forms, as r²SCAN puts rutile above anatase, and hcp Co above bcc.", "The gap in r²SCAN is typically 20 to 30% too narrow, by our tests."], "caution": "The crystal's structure or ground state is in some doubt; see the notes after the results.", "structure": {"cell": {"a": 5.091, "b": 8.316, "c": 4.984, "beta": 119.2}, "sites": [["Al", "2a", 0.1709, 0, 0.4251], ["P", "2a", 0.1738, 0.3741, 0.247], ["O", "2a", -0.0557, 0.3855, 0.9057], ["O", "2a", 0.0805, 0.482, 0.4346], ["O", "2a", 0.1923, 0.2005, 0.3494], ["O", "2a", 0.52, 0.9296, 0.7043]], "relaxed_in": "r²SCAN", "starting_structure": "a measured one from the Crystallography Open Database"}, "values": {"bulk_modulus_GPa": 17.0, "shear_modulus_GPa": 19.9, "young_modulus_GPa": 43.0, "poisson_ratio": 0.08, "elastically_stable": true, "elastic_constants_GPa": {"C11": 44.5, "C12": 9.9, "C13": 11.1, "C22": 53.3, "C23": -7.1, "C33": 39.2, "C44": 18.8, "C55": 24.6, "C66": 24.5, "C15": 9.1, "C25": 18.0, "C35": -5.1, "C46": 2.2}, "density_g_per_cm3": 2.2, "hydrostatic_bulk_modulus_GPa": 15.6, "bulk_modulus_bounds_GPa": [15.6, 18.3], "shear_modulus_bounds_GPa": [18.1, 21.8], "universal_anisotropy_index": 1.2, "bulk_over_shear_modulus": 0.85, "young_moduli_along_x_y_z_GPa": [36.2, 39.3, 33.6], "linear_compressibilities_along_x_y_z_per_TPa": [14.9, 25.7, 23.4], "longitudinal_sound_speed_km_per_s": 4.45, "transverse_sound_speed_km_per_s": 3.01, "mean_sound_speed_km_per_s": 3.29, "debye_temperature_K": 394, "minimum_lattice_thermal_conductivity_W_per_m_K": 0.94}, "measured": ["Measured on AlPO4 (α-quartz type, P3121): Debye temperature 492.5 K (298 K, from elastic constants, ultrasonic pulse).", "Measured on AlPO4 (α-quartz type, P3121): Poisson's ratio 0.09 (298 K, Hill average from single-crystal constants, ultrasonic pulse).", "Measured on AlPO4 (berlinite, P3121): bulk modulus 29.3 GPa (single crystal, 298 K, adiabatic).", "Measured on AlPO4 (phase not stated): bulk modulus 36 GPa.", "Measured on AlPO4 (berlinite, P3121): density 2.618 g/cm³ (calculated from X-ray cell).", "Measured on AlPO4 (berlinite, P3121): density 2.57 g/cm³.", "Measured on AlPO4 (phase not stated): density 2618 kg/m³ (single crystal).", "Measured on AlPO4 (α-quartz type, P3121): longitudinal speed of sound 5.29 km/s (298 K, Hill average from single-crystal constants, ultrasonic pulse).", "Measured on AlPO4 (α-quartz type, P3121): shear modulus 33.02 GPa (298 K, Hill average from single-crystal constants, ultrasonic pulse).", "Measured on AlPO4 (berlinite, P3121): shear modulus 33 GPa (single crystal, 298 K, isotropic average).", "Measured on AlPO4 (α-quartz type, P3121): transverse speed of sound 3.55 km/s (298 K, Hill average from single-crystal constants, ultrasonic pulse)."], "ground_state": {"method": "r²SCAN", "program": "dft", "energy_above_hull_meV_per_atom": 10, "magnetic_order": "none"}, "notes_on_the_results": {"notes": ["The remaining notes are on the crystal's structure and ground state.", "The crystal's relaxation moved far from the starting structure.", "The crystal lies 10 meV per atom above another structure of this formula, a measured one (COD 9010367) in space group P3_121."]}, "run_times": {"this_property": ["r²SCAN relaxation in a fixed cell for the elastic constants, 4 runs (12 atoms, 108 k-points): from 13 s (6 steps) to 33 s (8 steps) on 16 vCPUs, summing to 79 s.", "r²SCAN relaxation in a fixed cell for the elastic constants, 5 runs (12 atoms, 108 k-points): from 35 s (6 steps) to 64 s (8 steps) on 4 vCPUs, summing to 3.9 min.", "Together these used 37 vCPU-minutes."]}}